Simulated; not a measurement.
{"step": "BC* → B* + C*", "face": "Ir(211)", "about": "Part of a survey of atoms and small clusters of C, B, Si and P, some with N or O, which a precursor or co-reactant might leave in the thermal atomic layer deposition of Ir on itself. The slab was cut from the crystal at rev-vdW-DF2's lattice (a = 3.859 Å), and is 8.5 Å thick, with its lowest 50% of atoms held. It has (111) terraces three atoms wide, between (100) steps. In rev-vdW-DF2's tests of this slab with Cl, CO and an adatom, a finer k-mesh than the energies' moved an energy of adsorption by up to 0.008 eV (0.4%), a wider cell (where the site was the same) by 0.009 eV (0.5%), and more held layers by 0.02 eV (1.2%), where the percentages are of those energies' mean size.", "method": "Plane-wave PAW DFT in our DFT code. rev-vdW-DF2 made the structures and vibrations, from starts that learned potentials proposed, and r²SCAN+rVV10, optB88-vdW and RPBE are single points on those structures. optB88-vdW is close kin to rev-vdW-DF2, so their agreement shows little, and RPBE has no dispersion, so it binds large fragments too weakly. A star marks what is adsorbed. Each fragment is alone in its cell on a clean face, where a film that grows is crowded and rough. Energies are electronic, with no zero-point energy unless they say so. The slab is Ir72, with its lowest 36 atoms held, in a cell of 1.09 nm² by 22.5 Å, with a dipole correction. Its k-mesh is 2×2 shifted for structures and 3×3 shifted for energies, which are extrapolated from a Gaussian smearing of 0.2 eV. Each energy had a search for lower electronic states. rev-vdW-DF2's also tested for a magnet, and the other methods have spin only where it found one. Wavenumbers are with the slab held still, so by the reduced mass the stretch of a bond to one of its atoms is too low, by up to about half where that atom is much the lighter. Reactants and products are each at their lowest found, and apart, from runs that aren't among those timed here. Atoms count as bonded within 1.22 times the sum of their covalent radii plus 0.1 Å, and hollows of different stacking aren't told apart.", "search": "The learned potential PET-MAD began 18 scans and 40 guesses with the bonds half made, and refined the lowest, which it also tried at 24 other places. Another learned potential climbed from 32 copies of the lowest tops. DFT tried 2 of the lowest paths, and a lower one may exist. Moves between sites and conformers are taken to be faster than the step. One calculator jumped between all these structures, which is the likely cause of any warning on its trajectory's energy.", "known_errors": ["Against 15 barriers of small molecules on Ru, Rh, Ir and NiAl, derived from measurements (three are those of functionals that match molecular beams, one of them RPBE), the mean absolute error was 0.41 eV (46% of the mean size) in rev-vdW-DF2, 0.50 (55%) in r²SCAN+rVV10, 0.35 (39%) in optB88-vdW and 0.16 (18%) in RPBE. On average rev-vdW-DF2 put the 7 from the gas 0.56 eV (77%) too low, the 5 splittings on the surface 0.29 eV (31%) too low and the 3 recombinations 0.28 eV (22%) too high. In rev-vdW-DF2, 29 differences between them of over 0.2 eV (0.87 on average) were 58% off, and 86% had the right sign. So rev-vdW-DF2 missed our pass mark (0.2 eV and 25%, with differences under 50% off and 85% right in sign). RPBE met it. Trends between faces are barely tested. No measured case had a halogen, a precursor or a large ligand, or was on Mo or a silicide.", "No measured case had B, Si, P, a bare cluster or a C–C scission, and the error in an energy of formation grows with each atom.", "A random 162 steps were searched again on PET-MAD alone, about three times as hard and from another seed. In rev-vdW-DF2 its top was over 0.1 eV lower (about 14% of a typical barrier) in 24, and that much higher in 11. Only 10 of the lower ones were converged saddles that lead to the products, and those were at most 0.5 eV lower.", "As a test of the program alone, VASP made r²SCAN+rVV10 single points on the same structures for 1099 steps of smaller fragments without spin. Its barriers differed from our DFT code's by a mean 0.004 eV (0.6% of their mean size), and by at most 0.03."], "outcome": "The top is a saddle that was converged on DFT's forces, with a negative curvature along its mode. DFT relaxations from its two sides gave the structures before and after it. Those could stop at 0.05 eV/Å, so either may be a shelf and no true minimum.", "top_above_the_reactants_eV": {"rev-vdW-DF2": 0.83, "r²SCAN+rVV10": 0.77, "optB88-vdW": 0.85, "RPBE": 0.71, "range": "0.14 eV, 18% of their mean size (0.08 eV without RPBE)"}, "reaction_energy_eV": {"rev-vdW-DF2": -0.31, "r²SCAN+rVV10": -0.48, "optB88-vdW": -0.25, "RPBE": -0.33, "range": "0.23 eV, 67% of their mean size (0.23 eV without RPBE)", "signs": "agree"}, "rates": {"about": "By transition-state theory, at kT/h over the highest in free energy of the top and the two sides, with no tunnelling, diffusion or count of equivalent paths. Where two fragments meet, a constant is per site, and is to be multiplied by both coverages. The adsorbate's atoms vibrate harmonically on a rigid slab, with imaginary modes and those under 50 cm⁻¹ raised to that, which understates the entropy of what is loosely bound.", "°C": [200, 300, 400], "forward": {"rev-vdW-DF2_zero_point_change_to_the_top_eV": -0.03, "rev-vdW-DF2_prefactor_over_the_top_at_300_°C_per_s": "6.3e+12", "log10_rate_constant_per_s": {"rev-vdW-DF2": [4.2, 5.8, 6.8], "r²SCAN+rVV10": [4.8, 6.3, 7.2], "optB88-vdW": [4.1, 5.6, 6.7], "RPBE": [5.5, 6.8, 7.7], "range": [1.4, 1.2, 1.0], "range_without_RPBE": [0.7, 0.7, 0.5]}}, "backward": {"rev-vdW-DF2_zero_point_change_to_the_top_eV": -0.03, "rev-vdW-DF2_prefactor_over_the_top_at_300_°C_per_s": "1.0e+13", "log10_rate_constant_per_s": {"rev-vdW-DF2": [1.1, 3.2, 4.7], "r²SCAN+rVV10": [-0.1, 2.2, 3.8], "optB88-vdW": [1.6, 3.6, 5.0], "RPBE": [2.1, 4.0, 5.4], "range": [2.2, 1.8, 1.6], "range_without_RPBE": [1.7, 1.4, 1.2]}}}, "in_rev-vdW-DF2": {"apart": {"BC*": "B to 3 Ir; C to 2 Ir", "B*": "B to 4 Ir", "C*": "C to 3 Ir"}, "along_the_path": {"before": {"eV_against_the_top_on_the_structures_mesh": -0.86, "parting_B1–C2_Å": 1.52, "bonded": "B to 3 Ir; C to 2 Ir"}, "top": {"eV_against_the_top_on_the_structures_mesh": 0.0, "parting_B1–C2_Å": 2.5, "bonded": "B to 5 Ir; C to 2 Ir"}, "after": {"eV_against_the_top_on_the_structures_mesh": -0.83, "parting_B1–C2_Å": 2.85, "bonded": "B to 4 Ir; C to 3 Ir"}}, "at_the_top": {"bonds_to_the_slab_Å": {"B1–Ir(s)": [2.03, 2.03, 2.12, 2.12, 2.4], "C2–Ir(s)": [1.88, 1.88]}, "bader_charge_e": -0.02, "bader_charges_e": {"B1": 0.33, "C2": -0.35}, "work_function_eV": {"clean": 5.53, "with_it": 5.69}, "d_band_centre_of_the_bonded_atoms_when_clean_eV": -2.2, "largest_move_of_a_slab_atom_Å": 0.25, "wavenumbers_cm-1": "169i 247 546 624 630 666", "structure_Å": "B1 0.00 0.00 -0.29; C2 -1.19 -1.46 1.35; Ir(s) -0.85 -1.04 -2.27; Ir(s) -0.51 1.65 -1.35; Ir(s) 1.72 -0.17 -1.35; Ir(s) 0.19 -2.05 0.23; Ir(s) -2.05 -0.23 0.23"}}, "run_times": ["a search for a fragment's poses with the learned potential PET-MAD (74 atoms): 104 s on 16 vCPUs (AMD EPYC).", "a search for a step's saddles with the learned potential PET-MAD (74 atoms): 359 s on 16 vCPUs (AMD EPYC).", "rev-vdW-DF2 search for a saddle and its ends in our DFT code, with the learned potential PET-MAD choosing the steps, 2 runs (74 atoms): 574 to 578 s each on 16 vCPUs (AMD EPYC).", "rev-vdW-DF2 relaxation of a slab in our DFT code (72 atoms): 37 s on 16 vCPUs (AMD EPYC).", "rev-vdW-DF2 single point on a slab in our DFT code, with a search for lower electronic states, 3 runs (72 to 74 atoms): 26 to 293 s each on 16 vCPUs (AMD EPYC).", "r²SCAN+rVV10 single point on a slab in our DFT code, with a search for lower electronic states, 2 runs (72 to 74 atoms): 165 to 231 s each on 16 vCPUs (AMD EPYC, Intel Xeon).", "optB88-vdW single point on a slab in our DFT code, with a search for lower electronic states, 2 runs (72 to 74 atoms): 40 to 84 s each on 16 vCPUs (AMD EPYC, Intel Xeon).", "RPBE single point on a slab in our DFT code, with a search for lower electronic states, 2 runs (72 to 74 atoms): 46 to 47 s each on 16 vCPUs (AMD EPYC).", "searches for saddles and their ends with a learned potential, and not DFT (74 atoms): 18 s on one shared H100.", "rev-vdW-DF2 force constants of an adsorbate by finite differences in our DFT code (74 atoms): 271 s on 16 vCPUs (AMD EPYC)."]}